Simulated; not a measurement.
{"formula": "La2ZrRh4Sb3", "space_group": "P-4m2", "property": "Bader charges", "method": {"name": "r²SCAN, with Bader's analysis of the density", "program": "our DFT code", "known_error": "In our tests on over 100 crystals, our DFT code's and VASP's mean charges of an element differed by 0.01 e in the median, and by about 0.3 e at most, in perchlorates, where our DFT code's match a calculation with all the electrons."}, "notes": ["Sites are numbered by element in the order of the structure's list, and are given only where an element's atoms differ by 0.05 e or more.", "A Bader charge is not an oxidation state: in a salt it's usually smaller, and in an alloy it also counts how the atoms share the space.", "Our own script averages the atoms' charges, and gives any maximum of the density on a bond between two like atoms of a non-metal or metalloid to those atoms.", "Electrons between the atoms, as in an electride, count as an atom's unless the density has a maximum there.", "The values leave out spin–orbit coupling."], "caution": "The crystal's structure or ground state is in some doubt; see the notes after the results.", "values": {"mean_charges_e": {"La": 1.54, "Zr": 1.42, "Rh": -0.99, "Sb": -0.19}, "charges_of_unlike_sites_e": {"Rh1": -0.66, "Rh2": -0.64, "Rh3": -1.33, "Sb1": -0.35, "Sb2": -0.1}, "mean_basin_volumes_Å3": {"La": 22.4, "Zr": 15.7, "Rh": 21.9, "Sb": 23.0}}, "structure": {"cell": {"a": 4.418, "c": 11.117}, "sites": [["La", "2g", 0, 0.5, 0.2613], ["Zr", "1a", 0, 0, 0], ["Rh", "1c", 0.5, 0.5, 0.5], ["Rh", "1d", 0, 0, 0.5], ["Rh", "2g", 0, 0.5, 0.8648], ["Sb", "1b", 0.5, 0.5, 0], ["Sb", "2g", 0, 0.5, 0.6313]], "relaxed_in": "r²SCAN", "starting_structure": "a calculated one from the Alexandria database"}, "ground_state": {"method": "r²SCAN", "program": "our DFT code", "energy_above_hull_meV_per_atom": 81, "magnetic_order": "antiferromagnetic", "kind_of_order_is_decided_in_this_method": false}, "notes_on_the_results": {"notes": ["The remaining notes are on the crystal's structure and ground state.", "The magnetic order is undecided, since the lowest states are too close to rank with confidence. DFT often gives a metal weak moments that the real one lacks, so this one's may not be real."]}, "run_times": {"this_property": ["Our DFT code, r²SCAN single point with Bader charges (20 atoms, 256 k-points, spin-polarised): 74 s on 16 vCPUs (AMD EPYC)."]}}